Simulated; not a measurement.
{"formula": "FeN", "space_group": "F-43m", "property": "infrared spectrum", "method": {"name": "PBEsol+U (U = 3.5 eV on Fe), from the harmonic vibrations at Γ and the Born charges", "program": "dft", "known_error": "In our tests of r²SCAN on 200 measured infrared and Raman lines of 41 crystals, half of the frequencies were within 1.6% and nine in ten within 7%, soft ones worst, but no intensity was compared with a measurement; none of those tests was in PBEsol+U."}, "notes": ["By symmetry, the optical modes are T2, seen in both Raman and infrared spectra.", "The magnetic order has less symmetry than the atoms, and the modes are averaged over its domains, so any splitting that it causes is left out.", "The lines are at their harmonic, transverse frequencies. Stability away from Γ wasn't calculated. Intensities are areas, averaged over directions and for a mole of the formula as it's written. A relative one has the largest as 100. Only the main shares of the kinetic energy are given.", "The remaining notes are on the crystal's structure and ground state.", "r²SCAN can choose the wrong magnetic order, or give one to a crystal that really has none."], "caution": "The crystal's structure or ground state is in some doubt; see the notes after the results.", "values": {"infrared_active_lines": 1, "strongest_line_cm-1": null}, "structure": {"cell": {"a": 4.44}, "sites": [["Fe", "4a", 0, 0, 0], ["N", "4c", 0.25, 0.25, 0.25]], "relaxed_in": "r²SCAN", "starting_structure": "a measured one from the Crystallography Open Database"}, "ground_state": {"method": "r²SCAN", "program": "dft", "energy_above_hull_meV_per_atom": 0, "magnetic_order": "antiferromagnetic"}, "notes_on_the_results": {"notes": ["Perturbation theory here doesn't take r²SCAN with spin, so the crystal was relaxed again in PBEsol+U, with a U of 3.5 eV on Fe. These results are for that crystal, and the structure that is given is the one from which it began. The new cell is 2.2% larger, and its gap on the k-mesh is 0.50 eV. In r²SCAN the gap is only 0.12 eV, under the 0.3 eV that we ask of an infrared spectrum. So the spectrum's numbers are only as calculated, and none but the number of lines counts as a value.", "The Born charges, as means over directions and each element's atoms, are 2.92 for Fe and −2.92 for N. A flat surface's strongest phonon polariton, at which the permittivity is −1, lies at 611 cm⁻¹.", "The remaining notes are on the crystal's structure and ground state.", "Its volume ends 10% larger than in the measured structure from which it began, which is beyond the usual error.", "Calculated moments can open a gap as narrow as this crystal's in one that is really a metal, as r²SCAN's do in TaSe₂, though a real gap may also be wider."]}, "run_times": {"this_property": ["PBEsol+U single point, 3 runs (8 atoms, spin-polarised): from 4 s (5×5×5 k-mesh) to 11 s (432 k-points) on 4 vCPUs (AMD EPYC), summing to 25 s.", "PBEsol+U relaxation (8 atoms, 200 k-points, spin-polarised, 5 steps): 21 s on 4 vCPUs (AMD EPYC).", "PBEsol+U single point with band energies, 2 runs (8 atoms, 432 k-points, spin-polarised): 12 s (bands at 21 k-points) and 26 s (bands at 115 k-points) on 4 vCPUs (AMD EPYC).", "PBEsol+U DFPT Γ-point phonons, permittivity and Born charges with their ground state (8 atoms, 245 k-points, 480-point k-mesh for the field's response in a reduced basis, spin-polarised): 5.8 min on 16 vCPUs (AMD EPYC).", "Together these used 98 vCPU-minutes."]}}